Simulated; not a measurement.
{"formula": "MnNiSb", "space_group": "F-43m", "property": "orbital make-up of the electronic states", "method": {"name": "r²SCAN, with Löwdin's projections of the states", "program": "our DFT code", "known_error": "In our tests on 61 crystals, our DFT code and VASP agreed within 0.05 eV on a centre and 1 point on a share nine times in ten, but another choice of orbitals often changes a share by 10 to 60% of itself, and typically moves a centre by 0.1 eV, or by 0.3 for an early metal's d and 0.7 for a metal's p."}, "notes": ["Our DFT code projects the states on free atoms' orbitals, made orthogonal by Löwdin's method, and our own script averages over energy, so counts and shares are approximate.", "A shell's centre is the mean energy of the middle 80% of its filled states, over all its element's atoms, and its marks are the means around their 10% and 90% points. Its count includes its share of the bonds, so a formally empty shell has one too.", "Energies are from the Fermi level, and states are counted down to −12 eV, or −17 for Sb 5s and Sb 5p. A shell may have gaps between its marks, so its centre is a mean and needn't be a level. Weight in a distant band can pull a mark far out, and the centre too.", "Densities of states are of both spins, and are converged to about 5%, except beside narrow peaks and in dips. Those at the Fermi level are averaged over about 0.1 eV, so beside a steep edge they take in its tail.", "The rest of the states lies in shells that aren't named, such as most elements' outer s, or in no orbital, as between the atoms. Most metals' empty p shells aren't projected on, so their neighbours' counts and shares take in part of that weight.", "These states are calculated without spin–orbit coupling, which would split Sb 5p.", "The remaining notes are on the crystal's structure and ground state.", "r²SCAN can give a metal moments that are too large, or that the real one lacks, and can choose the wrong order.", "r²SCAN's large moments on Mn made several metals' volumes over 5% too large in our tests."], "caution": "The crystal's structure or ground state is in some doubt; see the notes after the results.", "structure": {"cell": {"a": 5.89}, "sites": [["Mn", "4a", 0, 0, 0], ["Ni", "4c", 0.25, 0.25, 0.25], ["Sb", "4b", 0.5, 0.5, 0.5]], "relaxed_in": "r²SCAN", "starting_structure": "a measured one from the Crystallography Open Database"}, "values": {"filled_shells": {"Mn 3d": {"electrons_per_atom": 5.6, "centre_eV": -3.02, "lower_mark_eV": -4.6, "upper_mark_eV": -1.2}, "Ni 3d": {"electrons_per_atom": 9.0, "centre_eV": -2.18, "lower_mark_eV": -3.7, "upper_mark_eV": -1.1}, "Sb 5s": {"electrons_per_atom": 1.7, "centre_eV": -10.16, "lower_mark_eV": -11.3, "upper_mark_eV": -5.5}, "Sb 5p": {"electrons_per_atom": 3.9, "centre_eV": -3.88, "lower_mark_eV": -6.0, "upper_mark_eV": -1.0}}, "states_at_the_fermi_level_per_eV_per_atom": 0.29, "mean_states_per_eV_per_atom_in_ranges_from_the_fermi_level": {"−1.5 to 0 eV": 0.74, "−0.3 to 0 eV": 0.34, "0 to 0.3 eV": 0.24, "0 to 1.5 eV": 0.29}, "shares_at_the_fermi_level_percent": {"Sb 5p": 32, "Ni 3d": 27, "Mn 3d": 25, "Sb 5s": 3, "the rest": 13}, "states_at_the_fermi_level_per_eV_per_atom_of_its_element": {"Mn 3d": 0.22, "Ni 3d": 0.24, "Sb 5s": 0.029, "Sb 5p": 0.28}}, "ground_state": {"method": "r²SCAN", "program": "our DFT code", "energy_above_hull_meV_per_atom": 0, "magnetic_order": "ferromagnetic"}, "notes_on_the_results": {"notes": ["Within 1.5 eV of the Fermi level the density of states, per eV and atom and averaged over about 0.1 eV, is highest (1.33) at the lower end of that range. Within 1.5 eV of the Fermi level it is lowest (0.18) at +0.65 eV.", "The remaining notes are on the crystal's structure and ground state.", "Learned potentials relaxed some other structures of this formula and put them higher, and DFT didn't calculate them, so one may still be lower."]}, "run_times": {"this_property": ["Our DFT code, r²SCAN single point with density of states (3 atoms, 10×10×10 k-mesh, 19×19×19 k-mesh for the density of states, spin-polarised): 16 s on 4 vCPUs (AMD EPYC)."]}}